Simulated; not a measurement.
{"reaction": "Ti(tBu)(NMe2)3 → Ti(NMe2)3 + tBu", "what": "Loss of tBu from (tert-butyl)tris(dimethylamido)titanium as a radical, in the gas", "ligands": {"tBu": "tert-butyl", "NMe2": "dimethylamido"}, "about": "Each species is calculated as one uncharged molecule in vacuum, in its lowest form found, whatever its form in a real solid, liquid or vapour. Molecules are chosen to fill series, and some have never been made.", "series": ["Loss of tBu from M(tBu)(NMe2)3 as a radical, in the gas", "Loss of X from Ti(NMe2)3X as a radical, in the gas", "Loss of tBu from Ti(tBu)Z3 as a radical, in the gas"], "method": {"program": "The DFT code, in Gaussian basis sets, with all electrons and scalar relativity (X2C).", "structures": "Shapes, conformers and spins were searched with the learned potential OrbMol-v2. The lowest few of each spin were then relaxed in PBE0-D3(BJ), which also gave the harmonic vibrations. That used x2c-TZVPPall on C and H, and the energies' basis on other atoms.", "energies": "Single points on those structures, each with a search for lower electronic states, in x2c-TZVPPall (quadruple zeta from K on) with added diffuse functions, and with no counterpoise correction. Open shells are unrestricted, and so is a singlet where that lowers it. Each species has the spin that is lowest in ωB97M-V, which is the main method. ωB97M(2) is a double hybrid. Its second-order term can fail badly for a partly filled d shell, above all in the first row.", "CCSD(T)": "On restricted Hartree–Fock orbitals, in x2c-TZVPPall, plus MP2's change on going to x2c-QZVPPall with added diffuse functions. Hf to Hg instead have cc-pwCVTZ-PP and cc-pwCVQZ-PP, with core potentials. The valence is correlated, with any shells just under it, and the rest is frozen. It isn't extrapolated to a complete basis.", "thermal_terms": "An ideal gas at 1 bar, of rigid rotors with PBE0-D3(BJ)'s unscaled harmonic vibrations. The entropy of modes under about 100 cm⁻¹ is damped by Grimme's formula. Only one conformer counts, so entropies and free energies of floppy molecules are rough. All the methods share these terms, and the spin–orbit shift.", "charges_and_bond_orders": "Intrinsic charges and spin populations come from the DFT code's own form of intrinsic atomic orbitals, and bond orders are Wiberg–Mayer indices in similar orbitals.", "spin_orbit_coupling": "Only degenerate radicals' first-order lowering is counted, from their PBE0 orbitals, or for a free atom from the DFT code's built-in PBE atom."}, "check_against_measurements": "On 30 measured transition metals' bond enthalpies (nearly all to F, Cl or methyl, and none of them to Zr or Hf), ωB97M-V is off by a mean of 18 kJ/mol (4.8%), and passes the marks that were set beforehand. Its changes between like molecules are 23% off, and 47 of the 49 clear ones have the right sign. The other methods' mean errors are PBE0-D3(BJ) 3.7%, r²SCAN-D4 6.2%, ωB97M(2) 5.3%, CCSD(T) 3.8% on 25. CCSD(T)'s leaves out 1 case with a free Cu atom or opposed spins, withheld by a rule made after this check showed that such values can be far off.", "check_of_the_search": "Of 139 random reactions that were searched again, with 2.5 times the effort and other random starts, 0 of 263 species and 2 of 32 saddles came out over 4 kJ/mol lower. The largest fall in a barrier was 41 kJ/mol (13%). The reaction enthalpies moved by a mean of 0.1 kJ/mol (0.04%). That leaves out 1 whose repeat hadn't ended.", "doubts": ["Some of these results are doubtful; see the notes after them."], "products_less_reactants": {"enthalpy_at_298_K_kJ_per_mol": {"ωB97M-V": 215.1, "PBE0-D3(BJ)": 208.0, "r²SCAN-D4": 210.3, "ωB97M(2)": 237.0, "CCSD(T)": 246.1}, "agreement": "The 5 values agree on its sign. They span 38 kJ/mol, or 18% of ωB97M-V's.", "its_parts_kJ_per_mol": {"ωB97M-V electronic energy": 223.8, "spin–orbit shift": 0.0, "PBE0-D3(BJ) zero-point energy": -11.4, "heating to 298 K": 2.8}, "PBE0-D3(BJ)_entropy_at_298_K_J_per_mol_K": 208, "ωB97M-V_Gibbs_energy_at_1_bar_kJ_per_mol": {"298 K": 153, "500 K": 111, "700 K": 70}, "D3(BJ)_dispersion's_part_of_PBE0's_value_kJ_per_mol": 35.6}, "the_broken_bond_in_PBE0-D3(BJ)": {"ligand": "tBu", "distances_Å": {"Ti–C": 2.153}, "bond_order": 0.69, "relaxed_force_constant_N_per_m": 159, "ligand's_intrinsic_charge_e": -0.41, "ligand's_Bader_charge_e": -0.52, "electronic_energy_to_part_the_unrelaxed_fragments_kJ_per_mol": 282, "their_relaxation_afterwards_kJ_per_mol": {"the rest": -23, "the ligand": -41}}, "ceilings_on_the_rate": {"method": "A rough ceiling, as no path was searched: the equilibrium constant, times the rate at which the two products would rejoin if every collision of hard spheres 5 Å across did so, and at most kT/h. A barrier to rejoining, a change of spin or the need to line up makes the real rate lower, perhaps by powers of ten. It's the forward rate alone, in the high-pressure limit, so a small molecule at a reactor's pressure can be far slower, and a surface far faster. The rates aren't checked against measurements, and an error of 10 kJ/mol changes one 8-fold at 300 °C. The methods share their entropies, whose error can be tenfold too, and isn't in the spread.", "200 °C": {"log10_of_the_rate_per_s": {"ωB97M-V": -3.1, "PBE0-D3(BJ)": -2.3, "r²SCAN-D4": -2.5, "ωB97M(2)": -5.5, "CCSD(T)": -6.5}, "spread_across_methods_in_powers_of_ten": 4.2, "in_ωB97M-V": {"set_by": "the products' parting", "ΔH_kJ_per_mol": 213, "log10_of_the_prefactor_of_exp(−ΔH/RT)_per_s": 20.5}}, "300 °C": {"log10_of_the_rate_per_s": {"ωB97M-V": 1.0, "PBE0-D3(BJ)": 1.6, "r²SCAN-D4": 1.4, "ωB97M(2)": -1.0, "CCSD(T)": -1.8}, "spread_across_methods_in_powers_of_ten": 3.5, "in_ωB97M-V": {"set_by": "the products' parting", "ΔH_kJ_per_mol": 212, "log10_of_the_prefactor_of_exp(−ΔH/RT)_per_s": 20.3}}, "400 °C": {"log10_of_the_rate_per_s": {"ωB97M-V": 3.8, "PBE0-D3(BJ)": 4.4, "r²SCAN-D4": 4.2, "ωB97M(2)": 2.1, "CCSD(T)": 1.4}, "spread_across_methods_in_powers_of_ten": 3.0, "in_ωB97M-V": {"set_by": "the products' parting", "ΔH_kJ_per_mol": 210, "log10_of_the_prefactor_of_exp(−ΔH/RT)_per_s": 20.2}}}, "species": [{"species": "Ti(tBu)(NMe2)3", "name": "(tert-butyl)tris(dimethylamido)titanium", "formula": "C10H27N3Ti", "spin": "singlet", "starts_relaxed": {"by the learned potential": 32, "by DFT, until clearly higher": 2}, "in_PBE0-D3(BJ)": {"bonds_to_the_centre": [{"ligand": "tBu", "count": 1, "distances_Å": {"Ti–C": 2.153}, "bond_order": 0.69, "relaxed_force_constant_N_per_m": 159, "ligand's_intrinsic_charge_e": -0.41}, {"ligand": "NMe2", "count": 3, "distances_Å": {"Ti–N": 1.89}, "bond_order": 1.0, "relaxed_force_constant_N_per_m": 309, "ligand's_intrinsic_charge_e": -0.3}], "angles_degrees": {"C–Ti–N": [108], "N–Ti–N": [111]}, "centre's_charge_e": {"intrinsic": 1.31, "Bader": 2.05}, "dipole_moment_D": 1.6, "highest_filled_level_eV": -5.75, "orbital_gap_eV": 5.29, "zero_point_energy_kJ_per_mol": 958.3, "entropy_at_298_K_J_per_mol_K": 622, "strongest_harmonic_infrared_bands_[cm⁻¹,km/mol]": [[610, 161], [989, 359], [1297, 163], [2971, 985], [3008, 262]], "atoms_Å": "Ti 0.000 0.000 0.000; C -1.920 -1.165 2.038; C -0.549 -0.499 2.021; C -0.601 0.763 2.873; C 0.475 -1.458 2.618; H -2.213 -1.417 3.070; H -1.937 -2.094 1.463; H -2.706 -0.517 1.641; H -0.874 0.516 3.912; H -1.341 1.480 2.508; H 0.363 1.278 2.920; H 0.197 -1.725 3.650; H 1.476 -1.023 2.657; H 0.544 -2.397 2.062; C -2.142 1.842 -0.301; N -0.712 1.705 -0.401; C -0.052 2.937 -0.732; H -2.433 2.550 0.489; H -2.580 2.200 -1.243; H -2.613 0.883 -0.067; H -0.233 3.711 0.029; H 1.024 2.786 -0.816; H -0.410 3.337 -1.691; C 2.785 -0.793 -0.882; N 1.887 0.020 -0.111; C 2.571 0.942 0.758; H 3.435 -1.404 -0.238; H 3.441 -0.177 -1.513; H 2.229 -1.464 -1.538; H 1.859 1.558 1.316; H 3.220 1.626 0.192; H 3.201 0.423 1.495; C -0.305 -2.672 -0.916; N -0.724 -1.314 -1.150; C -1.696 -1.202 -2.202; H 0.140 -3.119 -1.816; H -1.144 -3.313 -0.608; H 0.448 -2.720 -0.123; H -1.972 -0.159 -2.359; H -1.304 -1.591 -3.152; H -2.610 -1.768 -1.972"}}, {"species": "Ti(NMe2)3", "name": "tris(dimethylamido)titanium", "formula": "C6H18N3Ti", "spin": "doublet", "⟨S²⟩_in_ωB97M-V": 0.754, "starts_relaxed": {"by the learned potential": 32, "by DFT, until clearly higher": 1}, "in_PBE0-D3(BJ)": {"bonds_to_the_centre": [{"ligand": "NMe2", "count": 3, "distances_Å": {"Ti–N": 1.912}, "bond_order": 0.94, "relaxed_force_constant_N_per_m": 294, "ligand's_intrinsic_charge_e": -0.37}], "angles_degrees": {"N–Ti–N": [120]}, "centre's_charge_e": {"intrinsic": 1.12, "Bader": 1.73}, "centre's_intrinsic_spin_population": 1.11, "dipole_moment_D": 0.0, "highest_filled_level_eV": -4.65, "orbital_gap_eV": 4.0, "zero_point_energy_kJ_per_mol": 640.9, "entropy_at_298_K_J_per_mol_K": 517, "strongest_harmonic_infrared_bands_[cm⁻¹,km/mol]": [[599, 210], [991, 456], [1292, 172], [2966, 762], [3002, 274]], "atoms_Å": "Ti 0.000 0.000 0.000; C 2.470 1.646 0.042; N 1.031 1.610 0.056; C 0.455 2.928 0.118; H 2.889 0.636 0.031; H 2.859 2.181 -0.837; H 2.869 2.151 0.934; H 0.750 3.463 1.033; H -0.637 2.882 0.096; H 0.770 3.545 -0.736; C -2.789 -0.985 0.243; N -1.807 -0.005 0.630; C -2.342 0.972 1.542; H -2.372 -1.697 -0.473; H -3.659 -0.514 -0.237; H -3.162 -1.555 1.107; H -2.731 0.500 2.455; H -1.574 1.685 1.849; H -3.170 1.542 1.092; C 1.922 -1.640 -1.560; N 0.781 -1.607 -0.683; C 0.298 -2.927 -0.370; H 1.687 -2.147 -2.507; H 2.773 -2.170 -1.108; H 2.254 -0.629 -1.811; H -0.545 -2.882 0.324; H -0.036 -3.466 -1.269; H 1.077 -3.539 0.106"}}, {"species": "tBu", "name": "tert-butyl radical", "formula": "C4H9", "smiles": "C[C](C)C", "spin": "doublet", "⟨S²⟩_in_ωB97M-V": 0.754}], "notes_on_the_results": {"doubts": ["ωB97M-V's reaction energy is 31 kJ/mol below CCSD(T)'s 255 (both electronic), so the main value is unsure."]}, "run_times": ["search over shapes, conformers and spins, with the learned potential OrbMol-v2, 3 runs (13 to 41 atoms): 9 to 570 s each on 4 vCPUs (AMD EPYC).", "PBE0-D3(BJ) relaxations and vibrations, in the DFT code, 2 runs (28 to 41 atoms): 239 to 939 s each on 16 vCPUs (AMD EPYC).", "single points in four functionals, with PBE0's charges and bond orders, in the DFT code, 2 runs (28 to 41 atoms): 211 to 469 s each on 16 vCPUs (AMD EPYC).", "PBE0-D3(BJ) relaxations and vibrations, in the DFT code (13 atoms): 42 s on 4 vCPUs (AMD EPYC).", "single points in four functionals, with PBE0's charges and bond orders, in the DFT code (13 atoms): 39 s on 4 vCPUs (AMD EPYC).", "CCSD(T) in a triple-zeta basis, and MP2 in a quadruple-zeta one, in the DFT code, 2 runs (28 to 41 atoms): 116 to 148 s each on one H200.", "CCSD(T) in a triple-zeta basis, and MP2 in a quadruple-zeta one, in the DFT code (13 atoms): 83 s on 8 vCPUs (AMD EPYC).", "PBE0-D3(BJ) single points of the two unrelaxed fragments, in the DFT code (28 atoms): 19 s on 16 vCPUs (AMD EPYC)."]}